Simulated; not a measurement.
{"formula": "TaVO4", "space_group": "Cmmm", "property": "magnetic ordering temperature, exchange couplings and magnons", "method": {"name": "r²SCAN+U (U = 1 eV on V) fit to collinear orders' energies, with a classical Monte Carlo", "program": "The DFT code and UppASD 6.0.2", "known_error": "On oxides and fluorides with a U it was mostly too low, and came within a quarter of the measured ordering temperature for 7 of 9 in our first test but only 1 of 11 in a second, where it gave 0.1 to 2 times the measured one, and it was far too high for a ferromagnetic iodide."}, "notes": ["The couplings are from the energies of collinear orders, with the relaxed crystal held. 21 runs were made, in cells of up to 96 atoms. The k-meshes have 8 to 16 points.", "The magnons are from linear spin-wave theory without anisotropy.", "The Curie–Weiss temperature is much rougher than an ordering temperature, and can have the wrong sign where couplings compete.", "A coupling's neighbours are the number of such pairs that an atom of its first site has, on average.", "With the same couplings, quantum spins S would have mean-field and Curie–Weiss temperatures (S + 1)/S times as large as these classical ones.", "With a U the couplings and magnons may still be too strong. Classical spins order too low, which can hide that in the temperature.", "The values leave out spin–orbit coupling.", "The remaining notes are on the crystal's structure and ground state.", "In our tests on oxides, the gap in r²SCAN with a U missed measured ones by 0.5 eV on average, and was about as often too wide as too narrow.", "r²SCAN+U can choose the wrong magnetic order, or give one to a crystal that really has none.", "With a U, an order of the d orbitals can distort a crystal far more than it really does."], "caution": "The crystal's structure or ground state is in some doubt; see the notes after the results.", "structure": {"cell": {"a": 6.534, "b": 6.668, "c": 3.062}, "sites": [["Ta", "2a", 0, 0, 0], ["V", "2c", 0.5, 0, 0.5], ["O", "4g", 0.3003, 0, 0], ["O", "4j", 0, 0.193, 0.5]], "relaxed_in": "r²SCAN+U (U = 1 eV on V)", "starting_structure": "a calculated one from the Materials Project"}, "values": {"neel_temperature_K": 50, "mean_field_temperature_K": 76, "curie_weiss_temperature_K": 30, "model_keeps_the_order": true, "magnon_bandwidth_meV": 32, "fastest_magnon_speed_km_per_s": 5.9, "slowest_magnon_speed_km_per_s": 2.0, "mean_spins_with_what_they_induce_μB": {"V": 2.0}, "chief_couplings": [{"pair": "V–V", "distance_Å": 3.06, "neighbours": 2, "spins": "parallel", "J_meV": 6.07}, {"pair": "V–V", "distance_Å": 4.68, "neighbours": 2, "spins": "parallel", "J_meV": 0.11}, {"pair": "V–V", "distance_Å": 5.58, "neighbours": 2, "spins": "parallel", "J_meV": 0.24}, {"pair": "V–V", "distance_Å": 5.58, "neighbours": 2, "spins": "parallel", "J_meV": 0.22}, {"pair": "V–V", "distance_Å": 5.58, "neighbours": 4, "spins": "opposed", "J_meV": 0.03}, {"pair": "V–V", "distance_Å": 6.12, "neighbours": 2, "spins": "parallel", "J_meV": 0.26}, {"pair": "V–V", "distance_Å": 6.53, "neighbours": 2, "spins": "opposed", "J_meV": -1.38}, {"pair": "V–V", "distance_Å": 6.67, "neighbours": 2, "spins": "opposed", "J_meV": -0.08}, {"pair": "V–V", "distance_Å": 7.22, "neighbours": 2, "spins": "opposed", "J_meV": -0.78}, {"pair": "V–V", "distance_Å": 7.22, "neighbours": 2, "spins": "opposed", "J_meV": -0.67}, {"pair": "V–V", "distance_Å": 7.34, "neighbours": 2, "spins": "opposed", "J_meV": -0.14}]}, "ground_state": {"method": "r²SCAN+U", "program": "dft", "energy_above_hull_meV_per_atom": 39, "magnetic_order": "antiferromagnetic"}, "notes_on_the_results": {"notes": ["They are fitted to E = −Σ J e·e over pairs of unit vectors, so a positive J favours parallel spins. There are 13 couplings, out to 7.3 Å, which take in those of longer bonds. Of the couplings, 1 is too small to tell from none, and taken as none. The fit has no separate term for one bond within that reach, at 7.34 Å, so its coupling is either missing or taken in by others. The fit misses the energies by 0.03 meV per spin, where those energies span 16 meV per spin.", "All of one atom's couplings add up to: V +19.8 meV. In such a sum each counts as positive where it favours this order. In the model, parallel spins lie 6.0 meV per spin above this order, with the structure held.", "In the model this order is stable against every small turn, so no spiral, canting or other order lies lower.", "The remaining notes are on the crystal's structure and ground state.", "The crystal's relaxation began in space group C2/m with 24 atoms in the primitive cell, and ended within 0.03 Å of the higher symmetry of space group Cmmm.", "The crystal lies 39 meV per atom above another structure of this formula, one from the Materials Project in space group I4_1md."]}, "run_times": {"this_property": ["r²SCAN+U single point, 21 runs (spin-polarised): from 26 s (48 atoms, 16 k-points) to 95 s (96 atoms, 8 k-points) on 16 vCPUs (AMD EPYC), summing to 19 min.", "UppASD, classical Heisenberg Monte Carlo temperature scan with the model's ground state and spin waves (8 spins and 96 couplings per cell, supercells of some thousands of spins): 19 s on 16 vCPUs (AMD EPYC).", "Together these used 5.1 vCPU-hours."]}}